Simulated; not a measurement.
{"formula": "AgMgSn2Te4", "space_group": "P2/m", "property": "surface energy and work function", "of": {"face": "(0 0 1)", "termination": "half a plane of AgSn, with Te at 1.75 Å beneath it as cut"}, "method": {"name": "r²SCAN+rVV10 on a slab", "program": "dft", "known_error": "In our r²SCAN tests, work functions were 0.2 eV too low on average and up to 0.7 (37 faces of 16 crystals), and five elements' mean surface energies within 21% of measurement; compounds' are untested."}, "notes": ["The surface stress is rough: in our test on one face of a metal, it went from 0.8 to 1.9 N/m with the mesh and the thickness.", "The cut leaves half of one plane on each side, and a face that ends in a whole plane can have very different values.", "The cut breaks 9.4 Ag–Te (2.98 to 3.01 Å) and 9.4 Sn–Te (3.11 to 3.13 Å) bonds per nm², for the two new faces together.", "The slab is bare and stoichiometric. A learned potential (PET-OMat) chose its cut and starting positions, from which r²SCAN+rVV10 relaxed it. A reconstruction may have been missed, and no other thickness was tried.", "The values leave out spin–orbit coupling."], "caution": "Some of these results are doubtful; see the notes after them.", "structure": {"cell": {"a": 7.442, "b": 4.284, "c": 7.481, "beta": 109.55}, "sites": [["Ag", "1a", 0, 0, 0], ["Mg", "1f", 0, 0.5, 0.5], ["Sn", "1e", 0.5, 0.5, 0], ["Sn", "1g", 0.5, 0, 0.5], ["Te", "2m", 0.2342, 0, 0.7405], ["Te", "2n", 0.2345, 0.5, 0.2479]], "relaxed_in": "r²SCAN+rVV10", "starting_structure": "a calculated one from the Alexandria database", "slab": {"atoms": 32, "thickness_A": 14.1, "surface_cell": {"a": 7.44, "b": 8.57, "gamma": 90.0}}}, "values": {"surface_energy_J_per_m2": 0.5, "work_function_eV": 4.5, "tensile_surface_stress_averaged_over_directions_N_per_m": -0.4, "outer_atoms_move_out_from_slab_middle_A": {"Ag": -2.19, "Sn": -0.08}}, "ground_state": {"method": "r²SCAN+rVV10", "program": "dft", "energy_above_hull_meV_per_atom": 31, "magnetic_order": "none"}, "notes_on_the_results": {"notes": ["Relaxing forms new Ag–Mg bonds of 2.84 Å.", "It moves Ag atoms by up to 2.2 Å, so the values are of a face that has rearranged, and may no longer end as it was cut.", "Another cut of this face gives 0.55 J/m²."]}, "run_times": {"this_property": ["The learned potential PET-OMat, first guess at the structure, which DFT may not use (8 atoms): 10 s on 4 vCPUs (AMD EPYC).", "The learned potential PET-OMat, screening and relaxations of candidate slabs, 3 runs (at most 112 atoms): from 40 s (1 face) to 3.5 min (14 faces) on 16 vCPUs (AMD EPYC), summing to 5.0 min.", "r²SCAN+rVV10 relaxation in a fixed cell, 5 runs (cell with vacuum): from 2.0 min (32 atoms, 25 k-points, 7 steps) to 4.8 min (32 atoms, 25 k-points, 6 steps) on 16 vCPUs (Intel Xeon), summing to 14 min.", "r²SCAN+rVV10 single point, 8 runs: from 26 s (8 atoms, 1,001 k-points) to 2.2 min (32 atoms, 56 k-points, cell with vacuum) on 16 vCPUs, summing to 12 min.", "Together these used 8.2 vCPU-hours.", "These runs were for 5 cuts of its faces together."]}}